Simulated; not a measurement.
{"step": "SiCl2* → SiCl* + Cl*", "face": "PtSi(011)", "about": "Part of a network of reactions for the thermal atomic layer deposition of PtSi on itself. The slab was cut from the crystal at rev-vdW-DF2's lattice (a = 5.657, b = 3.626, c = 5.967 Å), and is 8.2 Å thick, with its lowest 50% of atoms held and Si outermost. In rev-vdW-DF2 it had the lowest surface energy of 37 endings of 9 low-index faces that aren't polar, each in its smallest cell, at chemical potentials midway between those of the film's equilibria with its two neighbouring solids. In rev-vdW-DF2's tests of this slab with Cl, CO and an adatom, a finer k-mesh than the energies' moved an energy of adsorption by up to 0.02 eV (1.4%), and more held layers by 0.11 eV (9.7%), where the percentages are of those energies' mean size.", "method": "Plane-wave PAW DFT in our DFT code. rev-vdW-DF2 made the structures and vibrations, from starts that learned potentials proposed, and r²SCAN+rVV10, optB88-vdW and RPBE are single points on those structures. optB88-vdW is close kin to rev-vdW-DF2, so their agreement shows little, and RPBE has no dispersion, so it binds large fragments too weakly. A star marks what is adsorbed. Each fragment is alone in its cell on a clean face, where a film that grows is crowded and rough. Energies are electronic, with no zero-point energy unless they say so. The slab is Pt48Si48, with its lowest 48 atoms held, in a cell of 1.58 nm² by 25 Å, with a dipole correction. Its k-mesh is 2×2 shifted for structures and 2×2 shifted for energies, which are extrapolated from a Gaussian smearing of 0.2 eV. Each energy had a search for lower electronic states. rev-vdW-DF2's also tested for a magnet, and the other methods have spin only where it found one. Wavenumbers are with the slab held still, so by the reduced mass the stretch of a bond to one of its atoms is too low, by up to about half where that atom is much the lighter. Reactants and products are each at their lowest found, and apart, from runs that aren't among those timed here. Free molecules and solids were relaxed in rev-vdW-DF2 too, in cells and meshes of their own, and each method has one cutoff for them and the slab. Atoms count as bonded within 1.22 times the sum of their covalent radii plus 0.1 Å, and hollows of different stacking aren't told apart.", "search": "The learned potential PET-MAD began 18 scans and 40 guesses with the bonds half made, and refined the lowest, which it also tried at 24 other places. Another learned potential climbed from 32 copies of the lowest tops. DFT tried 4 of the lowest paths, and a lower one may exist. Moves between sites and conformers are taken to be faster than the step. One calculator jumped between all these structures, which is the likely cause of any warning on its trajectory's energy.", "known_errors": ["Against 15 barriers of small molecules on Ru, Rh, Ir and NiAl, derived from measurements (three are those of functionals that match molecular beams, one of them RPBE), the mean absolute error was 0.41 eV (46% of the mean size) in rev-vdW-DF2, 0.50 (55%) in r²SCAN+rVV10, 0.35 (39%) in optB88-vdW and 0.16 (18%) in RPBE. On average rev-vdW-DF2 put the 7 from the gas 0.56 eV (77%) too low, the 5 splittings on the surface 0.29 eV (31%) too low and the 3 recombinations 0.28 eV (22%) too high. In rev-vdW-DF2, 29 differences between them of over 0.2 eV (0.87 on average) were 58% off, and 86% had the right sign. So rev-vdW-DF2 missed our pass mark (0.2 eV and 25%, with differences under 50% off and 85% right in sign). RPBE met it. Trends between faces are barely tested. No measured case had a halogen, a precursor or a large ligand, or was on Mo or a silicide.", "A random 162 steps were searched again on PET-MAD alone, about three times as hard and from another seed. In rev-vdW-DF2 its top was over 0.1 eV lower (about 14% of a typical barrier) in 24, and that much higher in 11. Only 10 of the lower ones were converged saddles that lead to the products, and those were at most 0.5 eV lower.", "As a test of the program alone, VASP made r²SCAN+rVV10 single points on the same structures for 1099 steps of smaller fragments without spin. Its barriers differed from our DFT code's by a mean 0.004 eV (0.6% of their mean size), and by at most 0.03."], "outcome": "The top is a saddle that was converged on DFT's forces, with a negative curvature along its mode. DFT relaxations from its two sides gave the structures before and after it. Those could stop at 0.05 eV/Å, so either may be a shelf and no true minimum.", "top_above_the_reactants_eV": {"rev-vdW-DF2": 0.37, "r²SCAN+rVV10": 0.35, "optB88-vdW": 0.42, "RPBE": 0.47, "range": "0.12 eV, 30% of their mean size (0.07 eV without RPBE)"}, "top_above_the_free_molecule_eV": {"rev-vdW-DF2": -1.75, "r²SCAN+rVV10": -2.08, "optB88-vdW": -1.69, "RPBE": -0.91, "range": "1.17 eV, 73% of their mean size (0.39 eV without RPBE)", "signs": "agree"}, "reaction_energy_eV": {"rev-vdW-DF2": -0.47, "r²SCAN+rVV10": -0.6, "optB88-vdW": -0.43, "RPBE": -0.52, "range": "0.17 eV, 34% of their mean size (0.17 eV without RPBE)", "signs": "agree"}, "rates": {"about": "By transition-state theory, at kT/h over the highest in free energy of the top and the two sides, with no tunnelling, diffusion or count of equivalent paths. Where two fragments meet, a constant is per site, and is to be multiplied by both coverages. The adsorbate's atoms vibrate harmonically on a rigid slab, with imaginary modes and those under 50 cm⁻¹ raised to that, which understates the entropy of what is loosely bound.", "°C": [200, 300, 400], "forward": {"rev-vdW-DF2_zero_point_change_to_the_top_eV": -0.02, "rev-vdW-DF2_prefactor_over_the_top_at_300_°C_per_s": "5.4e+12", "log10_rate_constant_per_s": {"rev-vdW-DF2": [9.0, 9.7, 10.1], "r²SCAN+rVV10": [9.1, 9.8, 10.2], "optB88-vdW": [8.5, 9.2, 9.8], "RPBE": [7.9, 8.7, 9.3], "range": [1.2, 1.1, 0.9], "range_without_RPBE": [0.6, 0.6, 0.4]}}, "backward": {"rev-vdW-DF2_zero_point_change_to_the_top_eV": -0.01, "rev-vdW-DF2_prefactor_over_the_top_at_300_°C_per_s": "4.4e+12", "log10_rate_constant_per_s": {"rev-vdW-DF2": [3.8, 5.4, 6.5], "r²SCAN+rVV10": [2.6, 4.4, 5.6], "optB88-vdW": [3.8, 5.3, 6.4], "RPBE": [2.2, 4.0, 5.3], "range": [1.6, 1.4, 1.2], "range_without_RPBE": [1.2, 1.0, 0.9]}}, "from_the_gas": {"about": "Of an ideal gas that is trapped at every collision, and then either leaves or takes this step, on 15 sites a nm².", "collisions_per_site_and_s_at_10_Pa": [8100.0, 7400.0, 6800.0], "log10_chance_per_collision": {"rev-vdW-DF2": [0.0, 0.0, 0.0], "r²SCAN+rVV10": [0.0, 0.0, 0.0], "optB88-vdW": [0.0, 0.0, 0.0], "RPBE": [0.0, 0.0, 0.0], "range": [0.0, 0.0, 0.0], "range_without_RPBE": [0.0, 0.0, 0.0]}}}, "in_rev-vdW-DF2": {"apart": {"SiCl2*": "Si to 2 Pt and 1 Si", "Cl*": "Cl to 1 Si", "SiCl*": "Si to 2 Pt and 1 Si"}, "along_the_path": {"before": {"eV_against_the_top_on_the_structures_mesh": -0.1, "parting_Si2–Cl3_Å": 2.32, "bonded": "Si to 2 Pt; Cl to 1 Si"}, "top": {"eV_against_the_top_on_the_structures_mesh": 0.0, "parting_Si2–Cl3_Å": 3.04, "bonded": "Si to 2 Pt; Cl to 1 Si"}, "after": {"eV_against_the_top_on_the_structures_mesh": -0.71, "parting_Si2–Cl3_Å": 4.28, "bonded": "Si to 3 Pt and 2 Si; Cl to 1 Si"}}, "at_the_top": {"bonds_to_the_slab_Å": {"Si2–Pt(s)": [2.36, 2.37], "Cl3–Si(s)": [2.12]}, "own_bonds_Å": {"Cl1–Si2": 2.07}, "bader_charge_e": 0.02, "bader_charges_e": {"Cl1": -0.71, "Si2": 1.43, "Cl3": -0.71}, "work_function_eV": {"clean": 5.07, "with_it": 5.05}, "d_band_centre_of_the_bonded_atoms_when_clean_eV": -3.4, "largest_move_of_a_slab_atom_Å": 0.17, "wavenumbers_cm-1": "85i 50 70 74 105 180 267 306 541", "structure_Å": "Cl1 0.00 0.00 2.69; Si2 -0.29 -0.94 0.88; Cl3 -3.02 -1.76 1.93; Pt(s) -1.47 -0.12 -1.00; Pt(s) 0.60 -2.33 -0.82; Si(s) -3.46 -1.41 -0.12"}}, "notes": ["No barrier was sought between the gas and its adsorbed state."], "run_times": ["a search for a fragment's poses with the learned potential PET-MAD (99 atoms): 360 s on 16 vCPUs (AMD EPYC).", "a search for a step's saddles with the learned potential PET-MAD (99 atoms): 744 s on 16 vCPUs (Intel Xeon).", "rev-vdW-DF2 search for a saddle and its ends in our DFT code, with the learned potential PET-MAD choosing the steps, 2 runs (99 atoms): 1,201 to 1,449 s each on 16 vCPUs (AMD EPYC, Intel Xeon).", "rev-vdW-DF2 relaxation of a slab in our DFT code (96 atoms): 43 s on 16 vCPUs (AMD EPYC).", "rev-vdW-DF2 single point on a slab in our DFT code, with a search for lower electronic states, 3 runs (96 to 99 atoms): 25 to 295 s each on 16 vCPUs (AMD EPYC).", "r²SCAN+rVV10 single point on a slab in our DFT code, with a search for lower electronic states, 2 runs (96 to 99 atoms): 137 to 182 s each on 16 vCPUs (AMD EPYC).", "optB88-vdW single point on a slab in our DFT code, with a search for lower electronic states, 2 runs (96 to 99 atoms): 42 to 51 s each on 16 vCPUs (AMD EPYC).", "RPBE single point on a slab in our DFT code, with a search for lower electronic states, 2 runs (96 to 99 atoms): 25 to 32 s each on 16 vCPUs (AMD EPYC).", "searches for saddles and their ends with a learned potential, and not DFT (99 atoms): 14 s on one shared H100.", "rev-vdW-DF2 force constants of an adsorbate by finite differences in our DFT code (99 atoms): 974 s on 16 vCPUs (Intel Xeon)."]}